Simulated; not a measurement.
{"material": "amorphous SiO₂/largely crystalline HfO₂ with an oxide layer of 75% Gd and 25% Ra", "family": "dipole layers between amorphous silica and largely crystalline hafnia", "design": {"dopant": "Gd", "codopant": "Ra", "share": 25}, "added_cations_1e14_per_cm2": {"Gd": 5.44, "Ra": 1.81}, "method": "Learned potentials made this structure. NEP89 quenched the two films, and PET-MAD relaxed them, and then, with every mass set to 25 u, melted the middle of the stack at 5000 K, held it at 3200 K for 4.5 ps, cooled it to 1400 K in 9 ps and then to 100 K, and relaxed it. r²SCAN in VASP at 420 eV (PAW, Γ point, dipole correction) then relaxed it for up to 12 steps, towards 0.12 eV/Å. Atoms tagged 0 stayed where the potentials put them, and those tagged 2 moved as one body. A threshold shift is the vacuum step of a blank, which is the same stack with a layer of HfO₂, less this stack's. The learned potential is poor for open 4f shells, so it melted Y in place of Gd, and only the DFT relaxation tells the two apart. There Gd is trivalent, with its 4f electrons held in the core, so their levels are left out of the gap. Our DFT code has no PAW file of Eu, Gd or Yb with 4f in the core, so VASP calculated these cells. The undoped ones are our DFT code's.", "check_against_measurements": "This method missed its check: for six elements, differences between mean shifts were 0.32 V off, where 0.25 was allowed and predicting no change gives 0.44. That supports a large change's direction, and not its size. The other quantities are unchecked. Measured with Gd alone, in other stacks: about −0.35 V from a cap of unknown dose, though +0.11 V without the gate's silicon overlayer (Caraveo-Frescas et al., Applied Physics Letters, 2012). No measured shift was compared for Ra.", "limits": "There is no silicon channel, gate metal or fixed charge, and the layer was put at the interface by hand. The potentials have no explicit long-range electrostatics. PET-MAD's energies favour large dipoles more than r²SCAN's do, so it probably exaggerates differences between layers. The slab's free faces can set its gap. The melt's height is fixed by an assumed volume for each oxide, which the added thickness mostly repeats.", "note": "This is one small glass. Its step scatters from glass to glass by 0.6 to 1.2 V, depending on the layer, so only the mean of many is a prediction. A state's shares are of its weight inside VASP's PAW spheres, and another division would give other shares.", "zero_of_the_shifts": "The blank only adds HfO₂ to HfO₂, which should shift nothing, yet its vacuum step lies 0.26 ± 0.05 V from that of the stack with no layer, for an unknown cause. So the zero of these shifts is unsure by about that much, and those from the blank were mostly more negative than the measured ones.", "threshold_shift_of_all_cells_V": {"mean": -0.665, "standard_error": 0.073, "cells": 128, "mean_from_the_stack_with_no_layer": -0.4}, "r2SCAN": {"vacuum_step_hafnia_less_silica_eV": -0.823, "slab_gap_eV": 3.797, "highest_filled_state_shares": {"Si": 0.0, "O": 0.91, "Hf": 0.08, "Gd": 0.01, "Ra": 0.0}, "lowest_empty_state_shares": {"Si": 0.0, "O": 0.19, "Hf": 0.79, "Gd": 0.01, "Ra": 0.01}, "threshold_shift_V": -0.139, "largest_force_left_eV_per_angstrom": 0.416, "dopants": {"Gd": {"effective_coordination_number": 5.13, "oxygen_bond_angstrom": 2.293, "share_of_its_oxygens_on_Si": 0.43, "share_of_its_oxygens_on_Hf": 0.57}, "Ra": {"effective_coordination_number": 6.8, "oxygen_bond_angstrom": 2.868, "share_of_its_oxygens_on_Si": 0.07, "share_of_its_oxygens_on_Hf": 0.86}}, "Si_O_Si_bridges": 43, "oxygens_on_one_Si": 10, "O_O_bonds": 0}, "structure_from_the_learned_potentials": {"cell_angstrom": [10.5, 10.5, 29.0], "elements": "Si O Si O O Si Si O Si O O O O Si O Si O O O O Si O Si O O Si Si Si O O O O Si O O Si O O O Si O O O Si O Si O O O O O O O Si Si O O O O O O O Si Si Si O Si O O Si O O Hf Hf Hf Hf Hf O O O Hf Hf O Hf Hf O O O O O O Hf O O O O O O Hf Hf O Hf O O O O O O Hf O O O Hf O Hf O Hf Hf O O O O O Hf O Hf O O O O O Hf Hf O Hf Hf O O O O O O O O Gd O O O Gd O Ra Gd Gd O O O O O Gd Ra O Gd O", "tags": "1111001010010000000001011110000101010010101000101011001100011111111100112221222221112211211212121111121211121212221211212212121212211221211121221111111111111111111", "positions_angstrom": [[7.252, 4.798, 8.984], [5.308, 2.088, 11.719], [0.882, 1.784, 11.015], [4.796, 9.721, 14.73], [0.617, 8.298, 5.61], [5.634, 7.336, 8.291], [5.66, 3.736, 11.555], [6.863, 6.361, 8.74], [3.263, 9.592, 15.276], [8.092, 10.269, 7.686], [0.619, 5.64, 5.746], [4.83, 7.859, 9.572], [3.835, 1.949, 5.12], [0.667, 4.243, 6.576], [4.625, 6.351, 7.465], [8.202, 0.136, 6.092], [4.425, 3.103, 7.361], [7.179, 9.641, 5.28], [0.771, 4.534, 8.174], [8.822, 2.155, 8.32], [4.677, 1.736, 8.2], [6.212, 4.138, 10.062], [8.435, 2.931, 6.954], [2.574, 9.312, 9.72], [6.463, 4.184, 12.871], [1.769, 6.628, 11.629], [3.784, 2.389, 11.114], [1.352, 7.004, 6.206], [7.817, 1.752, 5.969], [5.42, 7.312, 5.118], [9.778, 3.491, 6.254], [10.273, 0.909, 11.848], [3.579, 0.453, 5.763], [8.311, 2.644, 11.638], [2.006, 3.444, 6.143], [3.831, 8.674, 10.567], [9.753, 10.49, 5.612], [1.272, 7.04, 7.839], [3.118, 7.557, 11.614], [5.799, 8.831, 5.685], [4.751, 9.617, 11.439], [2.869, 7.014, 5.657], [2.344, 1.93, 11.747], [7.788, 0.97, 8.735], [6.238, 1.427, 8.524], [0.658, 9.84, 6.108], [8.658, 4.531, 9.769], [2.009, 0.063, 5.553], [9.933, 6.696, 9.556], [0.725, 9.852, 7.717], [8.068, 0.462, 10.248], [3.306, 9.076, 16.841], [3.978, 0.544, 7.341], [3.627, 3.347, 5.966], [9.793, 7.87, 10.699], [1.096, 1.026, 9.619], [5.976, 8.555, 7.278], [4.214, 4.76, 5.367], [7.401, 4.099, 7.477], [8.353, 8.078, 11.32], [10.428, 9.217, 10.057], [3.831, 1.909, 9.576], [9.23, 3.918, 11.139], [0.766, 5.983, 8.947], [8.646, 1.031, 11.659], [4.016, 4.02, 11.405], [1.131, 9.93, 9.265], [7.483, 4.23, 15.557], [4.566, 9.791, 5.202], [4.319, 6.324, 5.862], [0.247, 3.291, 10.939], [1.752, 5.829, 10.224], [6.879, 4.525, 22.35], [9.466, 2.772, 23.448], [4.216, 9.774, 23.441], [6.135, 5.093, 16.881], [9.468, 9.772, 23.446], [8.319, 1.025, 23.874], [5.47, 6.273, 21.865], [2.748, 6.274, 22.061], [1.632, 4.525, 22.352], [4.398, 6.243, 19.936], [1.586, 4.601, 20.31], [8.801, 2.914, 19.967], [9.465, 6.271, 23.448], [5.51, 4.528, 23.825], [6.213, 9.243, 17.946], [9.72, 4.49, 19.309], [0.26, 8.027, 23.814], [7.672, 8.228, 14.54], [9.835, 2.712, 14.087], [1.632, 8.025, 22.344], [8.773, 9.486, 18.005], [8.318, 4.525, 23.876], [7.09, 4.098, 20.239], [0.259, 4.52, 23.822], [9.997, 0.254, 15.754], [1.072, 9.842, 18.414], [2.596, 8.505, 18.583], [9.001, 0.998, 17.359], [5.732, 6.387, 18.515], [6.881, 8.02, 22.346], [0.398, 7.46, 11.873], [2.745, 2.777, 22.064], [6.839, 1.124, 20.22], [0.051, 2.44, 16.998], [4.085, 8.542, 19.841], [0.221, 2.767, 21.866], [5.609, 2.843, 19.571], [8.0, 6.271, 22.054], [6.718, 8.246, 20.298], [5.467, 2.783, 21.865], [6.883, 1.025, 22.346], [2.745, 9.775, 22.053], [10.153, 9.479, 19.699], [5.508, 1.026, 23.813], [0.767, 1.722, 15.232], [5.525, 10.001, 19.705], [8.319, 8.018, 23.874], [1.616, 3.563, 14.991], [7.995, 2.776, 22.06], [3.069, 8.028, 23.871], [9.689, 1.052, 19.524], [4.216, 2.776, 23.451], [0.363, 6.175, 17.608], [1.63, 1.024, 22.347], [1.262, 8.076, 20.231], [3.069, 1.023, 23.872], [7.882, 6.226, 17.252], [0.218, 9.776, 21.861], [5.51, 8.025, 23.817], [7.571, 7.742, 18.588], [0.381, 4.53, 13.78], [3.068, 4.528, 23.882], [4.218, 6.275, 23.45], [0.527, 6.123, 19.583], [5.468, 9.77, 21.858], [8.096, 2.716, 18.125], [9.324, 7.582, 19.62], [4.283, 4.3, 20.009], [0.225, 6.27, 21.867], [4.365, 1.138, 19.349], [0.259, 1.02, 23.82], [7.992, 9.772, 22.064], [6.61, 9.615, 15.817], [5.271, 3.502, 17.687], [7.801, 0.468, 12.899], [2.734, 6.509, 18.796], [3.956, 6.777, 13.779], [5.31, 5.99, 15.357], [0.026, 8.15, 15.589], [7.39, 6.051, 13.959], [9.426, 4.604, 17.012], [2.351, 0.452, 15.203], [9.315, 4.947, 12.37], [9.839, 5.624, 14.952], [2.578, 8.328, 14.493], [1.953, 5.706, 12.962], [7.634, 2.475, 14.182], [2.348, 2.894, 18.5], [5.812, 7.061, 12.817], [6.665, 8.984, 12.328], [7.47, 1.1, 15.965]]}, "structure_after_r2SCAN": {"cell_angstrom": [10.5, 10.5, 29.0], "elements": "Si O Si O O Si Si O Si O O O O Si O Si O O O O Si O Si O O Si Si Si O O O O Si O O Si O O O Si O O O Si O Si O O O O O O O Si Si O O O O O O O Si Si Si O Si O O Si O O Hf Hf Hf Hf Hf O O O Hf Hf O Hf Hf O O O O O O Hf O O O O O O Hf Hf O Hf O O O O O O Hf O O O Hf O Hf O Hf Hf O O O O O Hf O Hf O O O O O Hf Hf O Hf Hf O O O O O O O O Gd O O O Gd O Ra Gd Gd O O O O O Gd Ra O Gd O", "tags": "1111001010010000000001011110000101010010101000101011001100011111111100112221222221112211211212121111121211121212221211212212121212211221211121221111111111111111111", "positions_angstrom": [[7.272, 4.804, 8.97], [5.395, 2.124, 11.716], [0.961, 1.824, 10.976], [5.172, 10.02, 14.136], [0.617, 8.298, 5.61], [5.634, 7.336, 8.291], [5.72, 3.777, 11.533], [6.863, 6.361, 8.74], [3.742, 9.861, 14.957], [8.092, 10.269, 7.686], [0.619, 5.64, 5.746], [4.874, 7.901, 9.563], [3.835, 1.949, 5.12], [0.667, 4.243, 6.576], [4.625, 6.351, 7.465], [8.202, 0.136, 6.092], [4.425, 3.103, 7.361], [7.179, 9.641, 5.28], [0.771, 4.534, 8.174], [8.822, 2.155, 8.32], [4.677, 1.736, 8.2], [6.245, 4.108, 10.011], [8.435, 2.931, 6.954], [2.554, 9.282, 9.582], [6.554, 4.347, 12.767], [1.987, 6.746, 11.529], [3.861, 2.385, 11.119], [1.352, 7.004, 6.206], [7.817, 1.752, 5.969], [5.42, 7.312, 5.118], [9.778, 3.491, 6.254], [10.341, 0.961, 11.796], [3.579, 0.453, 5.763], [8.439, 2.724, 11.58], [2.006, 3.444, 6.143], [3.857, 8.815, 10.446], [9.753, 10.49, 5.612], [1.272, 7.04, 7.839], [3.25, 7.756, 11.565], [5.799, 8.831, 5.685], [4.725, 9.927, 11.151], [2.869, 7.014, 5.657], [2.407, 1.934, 11.745], [7.788, 0.97, 8.735], [6.238, 1.427, 8.524], [0.658, 9.84, 6.108], [8.702, 4.561, 9.709], [2.009, 0.063, 5.553], [10.015, 6.678, 9.646], [0.725, 9.852, 7.717], [8.066, 0.482, 10.267], [4.214, 9.602, 16.531], [3.978, 0.544, 7.341], [3.627, 3.347, 5.966], [9.874, 7.865, 10.788], [1.141, 1.035, 9.592], [5.976, 8.555, 7.278], [4.214, 4.76, 5.367], [7.401, 4.099, 7.477], [8.488, 7.982, 11.569], [10.401, 9.232, 10.07], [3.854, 1.915, 9.578], [9.358, 3.984, 11.056], [0.82, 5.984, 8.959], [8.722, 1.102, 11.64], [4.069, 4.024, 11.376], [1.105, 9.94, 9.259], [7.988, 4.644, 15.293], [4.566, 9.791, 5.202], [4.319, 6.324, 5.862], [0.36, 3.34, 10.834], [1.926, 5.921, 10.14], [7.461, 4.93, 22.039], [10.048, 3.177, 23.138], [4.798, 10.179, 23.13], [6.746, 5.476, 16.68], [10.05, 10.176, 23.135], [8.901, 1.43, 23.563], [6.052, 6.678, 21.555], [3.33, 6.679, 21.75], [2.214, 4.93, 22.042], [5.03, 6.717, 19.648], [2.166, 5.106, 19.995], [9.311, 3.194, 19.672], [10.047, 6.676, 23.137], [6.092, 4.933, 23.514], [6.796, 9.632, 17.743], [10.18, 4.853, 19.142], [0.841, 8.432, 23.504], [7.855, 8.447, 14.469], [10.234, 2.937, 13.93], [2.214, 8.43, 22.034], [9.347, 9.793, 17.734], [8.9, 4.93, 23.566], [7.622, 4.419, 19.928], [0.841, 4.925, 23.512], [10.361, 0.586, 15.422], [1.557, 9.9, 17.838], [3.234, 8.808, 18.134], [9.508, 1.292, 17.1], [6.406, 6.778, 18.286], [7.463, 8.425, 22.036], [0.594, 7.512, 11.853], [3.327, 3.182, 21.754], [7.427, 1.554, 19.935], [0.634, 2.633, 16.793], [4.613, 8.954, 19.51], [0.803, 3.172, 21.556], [6.039, 3.241, 19.346], [8.582, 6.676, 21.744], [7.249, 8.611, 20.028], [6.048, 3.188, 21.554], [7.464, 1.43, 22.036], [3.327, 10.18, 21.742], [10.784, 9.802, 19.323], [6.09, 1.431, 23.503], [1.232, 1.968, 15.03], [6.07, 10.417, 19.44], [8.901, 8.423, 23.563], [2.02, 3.859, 14.785], [8.576, 3.181, 21.749], [3.651, 8.433, 23.561], [10.224, 1.314, 19.225], [4.798, 3.181, 23.14], [1.033, 6.377, 17.4], [2.212, 1.429, 22.036], [1.905, 8.406, 19.872], [3.651, 1.428, 23.562], [8.532, 6.607, 17.042], [0.8, 10.181, 21.55], [6.092, 8.43, 23.507], [8.128, 8.126, 18.329], [0.691, 4.722, 13.585], [3.65, 4.933, 23.571], [4.799, 6.68, 23.14], [0.904, 6.462, 19.377], [6.05, 10.175, 21.547], [8.719, 3.073, 17.802], [9.858, 7.975, 19.411], [4.823, 4.788, 19.735], [0.806, 6.675, 21.557], [4.955, 1.506, 19.082], [0.841, 1.425, 23.51], [8.574, 10.177, 21.754], [6.847, 9.985, 15.585], [5.844, 3.908, 17.447], [7.907, 0.604, 12.912], [3.589, 6.89, 18.216], [4.193, 6.775, 13.753], [5.591, 6.183, 15.306], [0.278, 8.485, 15.423], [7.778, 6.434, 13.543], [9.965, 4.885, 16.784], [2.76, 0.655, 14.863], [9.48, 5.045, 12.255], [10.332, 5.933, 14.729], [3.004, 8.478, 14.504], [2.268, 5.777, 12.785], [7.986, 2.8, 14.106], [3.042, 4.129, 17.651], [5.932, 7.293, 12.677], [6.536, 9.321, 12.265], [7.857, 1.426, 15.834]]}, "run_times": ["melt and quench of 2 cells with the learned potential PET-MAD, 64 runs (163 atoms): 2,218 to 5,334 s each on 4 vCPUs (AMD EPYC, Intel Xeon).", "r²SCAN relaxation in VASP, 128 runs (163 atoms): 1,166 to 4,806 s each on 16 vCPUs (AMD EPYC, Intel Xeon).", "HSE06 single point in VASP, 4 runs (163 atoms): 1,309 to 2,585 s each on 16 vCPUs (AMD EPYC, Intel Xeon)."]}